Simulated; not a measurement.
{"formula": "Ca3Mn4Ge4", "space_group": "I-43m", "property": "magnetic ground state among collinear orders", "method": {"name": "r²SCAN", "program": "dft", "known_error": "On metals of V to Ni other than oxides and halides in our tests, it told rightly whether a magnet has a net moment or is an antiferromagnet in 82 of 96, made strong magnets' net moments 14% too large on average, and gave moments to 13 of 22 that have no magnetic order. Its competing phases and elements may have used any of our builds. Put on one zero, their energies agreed within 0.13 meV per atom in nine of ten, but about one magnetic run in fifty ended in another state."}, "notes": ["The moments are spins alone, and a site's is that within a sphere whose radius is about 0.4 of its atom's shortest bond.", "Plain r²SCAN's moments in the antiferromagnetic metals that we tested were about right where the measured ones are large, but 1 to 2 μB too high where those are about 2 μB or less. Plain r²SCAN also gives moments, small or large, to many metals that have no magnetic order.", "r²SCAN's large moments on Mn made several metals' volumes over 5% too large in our tests."], "caution": "Some of these results are doubtful; see the notes after them.", "values": {"magnetic_order": "antiferromagnetic", "kind_of_order_is_decided_in_this_method": true, "net_moment_μB_per_formula_unit": 0.0, "site_moments_μB": {"Mn": [3.52, -3.52], "Ge": [0.08, -0.08]}, "list_of_orders": [{"order": "the ground state's order (spins opposed in 2/3 of the Mn–Mn pairs at 2.78 Å and 1/3 at 4.71 Å)", "energy_meV_per_magnetic_atom": -37}, {"order": "spins opposed in 2/3 of the Mn–Mn pairs at 2.78 Å and half at 4.71 Å", "energy_meV_per_magnetic_atom": -15.9}, {"order": "spins opposed in half of the Mn–Mn pairs at 2.78 Å and half at 4.71 Å", "energy_meV_per_magnetic_atom": -11.3}, {"order": "spins opposed in none of the Mn–Mn pairs at 2.78 Å and half at 4.71 Å", "energy_meV_per_magnetic_atom": -7.1}, {"order": "parallel spins", "energy_meV_per_magnetic_atom": 0}]}, "structure": {"cell": {"a": 7.723}, "sites": [["Ca", "6b", 0, 0.5, 0.5], ["Mn", "8c", 0.128, 0.128, 0.128], ["Ge", "8c", 0.3102, 0.3102, 0.3102]], "relaxed_in": "r²SCAN", "starting_structure": "a calculated one from the Alexandria database"}, "ground_state": {"method": "r²SCAN", "program": "dft", "energy_above_hull_meV_per_atom": 118}, "notes_on_the_results": {"notes": ["By their coarse meshes of k-points, the list's energies can be several meV off.", "Spins are opposed in 2/3 of the Mn–Mn pairs at 2.80 Å. The spins form (100) layers 2.0 Å apart, two up and two down.", "This is the lowest state found from seven collinear starts. The list's distances and energies, per Mn, are from rougher runs with fewer k-points, on the structure relaxed from parallel spins. With the two compared states relaxed and with the full k-points, this state lies 39 meV per Mn below parallel spins. The list leaves out further states, from +5.4 up.", "In its magnetic order, a distortion strains the crystal by up to 0.9% and shifts atoms by up to 0.01 Å, which is averaged out in the structure that is given."]}}